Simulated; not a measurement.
{"formula": "Zn3Ga2Al3", "space_group": "Immm", "property": "orbital make-up of the electronic states", "method": {"name": "r²SCAN, with Löwdin's projections of the states", "program": "our DFT code", "known_error": "In our tests on 61 crystals, our DFT code and VASP agreed within 0.05 eV on a centre and 1 point on a share nine times in ten, but another choice of orbitals often changes a share by 10 to 60% of itself, and typically moves a centre by 0.1 eV, or by 0.3 for an early metal's d and 0.7 for a metal's p."}, "notes": ["Our DFT code projects the states on free atoms' orbitals, made orthogonal by Löwdin's method, and our own script averages over energy, so counts and shares are approximate.", "A shell's centre is the mean energy of the middle 80% of its filled states, over all its element's atoms, and its marks are the means around their 10% and 90% points. Its count includes its share of the bonds, so a formally empty shell has one too.", "In our tests against measurement (in arXiv:1505.05245 and arXiv:2007.11150), r²SCAN put the d states of Zn and Cd 1.6 to 3.2 eV too high.", "Energies are from the Fermi level, and states are counted down to −17 eV. A shell may have gaps between its marks, so its centre is a mean and needn't be a level. Weight in a distant band can pull a mark far out, and the centre too.", "Densities of states are of both spins, and are converged to about 5%, except beside narrow peaks and in dips. Those at the Fermi level are averaged over about 0.1 eV, so beside a steep edge they take in its tail.", "The rest of the states lies in shells that aren't named, such as most elements' outer s, or in no orbital, as between the atoms. Most metals' empty p shells aren't projected on, so their neighbours' counts and shares take in part of that weight."], "structure": {"cell": {"a": 3.962, "b": 4.02, "c": 15.866}, "sites": [["Zn", "2a", 0, 0, 0], ["Zn", "4j", 0.5, 0, 0.3811], ["Ga", "4i", 0, 0, 0.2506], ["Al", "2c", 0.5, 0.5, 0], ["Al", "4j", 0.5, 0, 0.124]], "relaxed_in": "r²SCAN", "starting_structure": "a calculated one from the Alexandria database"}, "values": {"filled_shells": {"Zn 3d": {"electrons_per_atom": 9.9, "centre_eV": -7.96, "lower_mark_eV": -8.4, "upper_mark_eV": -7.5}, "Ga 4s": {"electrons_per_atom": 1.2, "centre_eV": -5.88, "lower_mark_eV": -10.6, "upper_mark_eV": -1.1}, "Ga 4p": {"electrons_per_atom": 2.2, "centre_eV": -4.6, "lower_mark_eV": -9.4, "upper_mark_eV": -0.9}, "Al 3p": {"electrons_per_atom": 2.5, "centre_eV": -4.52, "lower_mark_eV": -9.1, "upper_mark_eV": -0.9}}, "states_at_the_fermi_level_per_eV_per_atom": 0.31, "mean_states_per_eV_per_atom_in_ranges_from_the_fermi_level": {"−1.5 to 0 eV": 0.3, "−0.3 to 0 eV": 0.31, "0 to 0.3 eV": 0.32, "0 to 1.5 eV": 0.35}, "shares_at_the_fermi_level_percent": {"Al 3p": 31, "Ga 4p": 20, "Ga 4s": 9, "Zn 3d": 2, "the rest": 38}, "states_at_the_fermi_level_per_eV_per_atom_of_its_element": {"Zn 3d": 0.013, "Ga 4s": 0.12, "Ga 4p": 0.25, "Al 3p": 0.25}}, "ground_state": {"method": "r²SCAN", "program": "our DFT code", "energy_above_hull_meV_per_atom": 74, "magnetic_order": "none"}, "notes_on_the_results": {"notes": ["Within 1.5 eV of the Fermi level the density of states, per eV and atom and averaged over about 0.1 eV, is highest (0.37) at +1.20 eV. Within 1.5 eV of the Fermi level it is lowest (0.30) at −0.85 eV.", "The remaining notes are on the crystal's structure and ground state.", "The crystal's relaxation began in space group C2/m with 8 atoms in the primitive cell, and ended within 0.03 Å of the higher symmetry of space group Immm."]}, "run_times": {"this_property": ["Our DFT code, r²SCAN single point with density of states (8 atoms, 9×9×9 k-mesh, 17×17×17 k-mesh for the density of states): 30 s on 16 vCPUs (AMD EPYC)."]}}